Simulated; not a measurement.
{"formula": "Sr2NiWO6", "space_group": "C2/m", "property": "refractive index and optical absorption", "method": {"name": "r²SCAN+U by independent particles, moved to HSE06's gap, without excitons, local fields, phonons or spin–orbit coupling", "program": "dft", "known_error": "We have no test on magnets, and in our tests on 54 other crystals with direct gaps over 1.2 eV, it missed the refractive index measured below the gap by 3% on average."}, "notes": ["In a magnet one shift for all transitions is crude, and those within an ion's own shell, which colour many such crystals, are missing. If p, d or f levels of W form a band edge, spin–orbit coupling mixes them, which can brighten a weak or forbidden transition, though not one that parity forbids, and can shrink the spread between polarisations.", "The onsets share the error of HSE06's gap. In our tests on 44 magnetic insulators of 3d metals, HSE06 missed the measured gap, mostly an edge of absorption, by 0.7 eV on average, and was usually too wide.", "The remaining notes are on the crystal's structure and ground state.", "In our tests on oxides of divalent Mn or Ni, the gap in r²SCAN with a U was mostly too narrow, by up to 1.8 eV.", "r²SCAN+U can choose the wrong magnetic order, or give one to a crystal that really has none."], "values": {"refractive_index_at_long_wavelengths": 2.13, "electronic_permittivity": 4.52, "refractive_index_at_589_nm": 2.19, "refractive_index_at_589_nm_by_polarisation": {"along b": 2.18, "nearly perpendicular to the bc plane": 2.19, "at 3° from c": 2.2}, "birefringence_at_long_wavelengths": 0.012, "birefringence_at_589_nm": 0.012, "abbe_number": 24, "onset_of_direct_absorption_at_1_per_μm_eV": 4.58, "onset_above_band_gap_eV": 0.16, "onset_of_direct_absorption_at_10_per_μm_eV": 4.7, "direct_absorption_at_589_nm_per_μm": 0, "efficiency_of_an_ideal_solar_cell_0.5_μm_thick_by_direct_absorption_percent": 0.0}, "structure": {"cell": {"a": 9.658, "b": 5.571, "c": 5.615, "beta": 125.49}, "sites": [["Sr", "4i", 0.2506, 0, 0.7481], ["Ni", "2a", 0, 0, 0], ["W", "2d", 0, 0.5, 0.5], ["O", "4i", 0.2592, 0, 0.2081], ["O", "8j", 0.0267, 0.258, 0.2868]], "relaxed_in": "r²SCAN+U (U = 2.4 eV on Ni and 3 eV on W)", "starting_structure": "a calculated one from the Alexandria database"}, "measured": ["The measured optical gap is 3.17 eV, from a Tauc plot for direct transitions, at room temperature, by diffuse reflectance, on a powder, for the crystal whose published structure has space group I4/m (Mohamed Saadon et al., Scientific Reports, 2023).", "A measured optical gap includes the effect of vibrations, which usually narrow it, by as much as 1 eV in the widest gaps. The exciton's binding lowers it too, and only some calculations include that. It can lie above a calculated one where the gap is indirect or forbidden, or where it is read from a Tauc plot, which depends on the kind of transition that is assumed."], "ground_state": {"method": "r²SCAN+U", "program": "dft", "energy_above_hull_meV_per_atom": 0, "magnetic_order": "antiferromagnetic"}, "notes_on_the_results": {"notes": ["Every transition is moved up by 0.86 eV, which makes the least direct gap 4.44 eV, as in HSE06. That is also its band gap, to within 0.02 eV.", "The transition across r²SCAN+U's least direct gap is forbidden or nearly so: its Kane energy 2|p|²/m is under 0.01 eV. The first transition at that point whose mean Kane energy is 1 eV or more lies 0.63 eV higher.", "Some polarisation reaches 1 per μm at 4.56 eV, and at 4.64 eV all of them do, a spread of 0.09 eV. The first polarisation lies at 9° from a and the last nearly perpendicular to the ab plane, 87° apart.", "Up to 11 eV, the mean ε₂, smoothed by 0.1 eV, has a peak of 9.1 at 5.7 eV."]}, "run_times": {"this_property": ["HSE06 single point with band energies (20 atoms, 24 k-points, bands at 3 k-points, spin-polarised): 46 s on 16 vCPUs (AMD EPYC).", "r²SCAN+U single point with independent-particle optics (20 atoms, 192 k-points, 184 bands, k·p interpolation between the k-points, spin-polarised): 2.2 min on 16 vCPUs (AMD EPYC).", "r²SCAN+U single point with independent-particle optics (20 atoms, 192 k-points, 1 k-point for the optics, 74 empty bands, spin-polarised): 65 s on 16 vCPUs (AMD EPYC).", "Together these used 64 vCPU-minutes."]}}